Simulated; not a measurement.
{"formula": "Y2ZrN3", "space_group": "I4/mmm", "property": "relaxed structure and formation energy", "method": {"name": "r²SCAN", "program": "dft", "known_error": "On compounds other than oxides and halides in our tests, it missed measured formation enthalpies by 0.06 eV per atom and volumes by 1.6% on average. Its competing phases and elements may have used any of our builds. Put on one zero, their energies agreed within 0.13 meV per atom in nine of ten, but about one magnetic run in fifty ended in another state."}, "notes": ["A learned potential took the relaxation's first steps, and DFT finished it. No distortion of lower symmetry was looked for, except any that an order of spins or orbitals brings, so the crystal may be unstable against one.", "The hull is built from a list of measured and predicted phases of these elements, in the same method. Most of those were relaxed by a learned potential and then loosely by DFT, which in a few left the potential's cell as it was.", "In our tests the cohesive energies of 22 transition metals missed by 0.4 eV per atom on average, and a compound carries its elements' errors in proportion.", "The states at the Fermi level are averaged over about 0.1 eV.", "A label such as N1 counts that element's sites, in the structure's order.", "The formation energy is relative to hcp Y (ferromagnetic in r²SCAN, unlike the real metal; the moments lower that metal by about 40 meV per Y atom), ω-Zr (lower in r²SCAN than its usual form) and N₂ molecules."], "structure": {"cell": {"a": 3.384, "c": 14.302}, "sites": [["Y", "4e", 0, 0, 0.3352], ["Zr", "2a", 0, 0, 0], ["N", "2b", 0, 0, 0.5], ["N", "4e", 0, 0, 0.1592]], "relaxed_in": "r²SCAN", "before_relaxation": {"source": "a calculated one from the Alexandria database", "space_group": "I4/mmm", "cell": {"a": 3.402, "c": 14.394}, "sites": [["Y", "4e", 0, 0, 0.3354], ["Zr", "2a", 0, 0, 0], ["N", "2b", 0, 0, 0.5], ["N", "4e", 0, 0, 0.1595]]}}, "values": {"formation_energy_eV_per_atom": -1.942, "energy_above_hull_meV_per_atom": 33, "cohesive_energy_eV_per_atom": 6.66, "band_gap_eV": 0.0, "states_at_fermi_level_per_eV_per_atom": 0.18, "unenhanced_sommerfeld_coefficient_mJ_per_K2_per_mol_of_atoms": 0.44, "density_g_per_cm3": 6.31, "volume_Å3_per_atom": 13.65, "magnetic_order": "none", "dimensions_of_bonding": 3, "is_polar": false, "nearest_neighbours_Å": {"Zr–N": 2.28, "Y–N": 2.36}, "neighbours": {"Y": "6 N (1 at 2.36, 4 at 2.39 and 1 at 2.52 Å), 4 Zr at 3.36 Å and 8 Y (4 at 3.38 and 4 at 3.42 Å) [YN₆ octahedron]", "Zr": "6 N (2 at 2.28 and 4 at 2.39 Å), 8 Y at 3.36 Å and 4 Zr at 3.38 Å [ZrN₆ octahedron]", "N1": "2 Y at 2.36 Å and 4 Zr at 2.39 Å", "N2": "1 Zr at 2.28 Å and 5 Y (4 at 2.39 and 1 at 2.52 Å)"}, "lowest_mixture_of_other_formulas": [{"formula": "YZrN2", "space_group": "R-3m", "share_of_atoms": 0.5, "formation_energy_eV_per_atom": -1.974, "structure_is_from": "Alexandria"}, {"formula": "Y5ZrN6", "space_group": "C2/m", "share_of_atoms": 0.5, "formation_energy_eV_per_atom": -1.976, "structure_is_from": "Alexandria"}], "energy_above_that_mixture_meV_per_atom": 33}, "notes_on_the_results": {"notes": ["Through its 6 N, Y shares edges with 8 Y and 4 Zr, and corners with 5 Y (Y–N–Y 176 to 180°) and 1 Zr. Through its 6 N, Zr shares edges with 8 Y and 4 Zr, and corners with 2 Y and 4 Zr (Zr–N–Zr 180°).", "Another structure of this formula, one from OQMD in space group P-3m1, lies 27 meV per atom below the crystal. That structure has a formation energy of −1.969 eV per atom and 13.6 Å³ per atom, and is listed with 6 atoms in its primitive cell. On its own mesh of k-points, that structure's gap is zero in r²SCAN.", "No lower state came from starting with parallel spins."]}, "run_times": {"relaxation_and_ground_state": ["The learned potential PET-MAD, first guess at the structure, which DFT may not use (6 atoms): 9 s on 4 vCPUs (Intel Xeon).", "r²SCAN single point, 5 runs (6 atoms): from 6 s (100 k-points, spin-polarised) to 9 s (1,125 k-points) on 4 vCPUs (AMD EPYC), summing to 38 s.", "r²SCAN relaxation (6 atoms, 512 k-points, 6 steps): 10 s on 4 vCPUs (AMD EPYC).", "r²SCAN single point with band energies (6 atoms, 512 k-points, bands at 255 k-points): 13 s on 4 vCPUs (AMD EPYC).", "Together these used 4.7 vCPU-minutes."]}}